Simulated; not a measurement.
{"formula": "NiAl", "space_group": "Pm-3m", "property": "the elastic constants, and the bulk, shear and Young's moduli, in a hybrid", "method": {"name": "small strains in a hybrid, starting from the crystal as relaxed in PBE0", "program": "dft", "run_in": "PBE0", "as_run": ["The DFT code strained the relaxed crystal in PBE0. Its stresses are corrected for a coarse k-mesh by runs of r²SCAN. r²SCAN has next to no gap there, so that correction is rough. With unscreened exchange a metal's shear constants may be further off."], "in_general": "The crystal is strained slightly along each independent direction, in the hybrid that relaxed it and its own magnetic order. Each cell's atoms are relaxed on a coarse k-mesh, and r²SCAN's change of stress on a fine one corrects for that, except in a magnetic or correlated insulator, or where a strain nearly closes r²SCAN's gap. The moduli are Hill's means at 0 K. The DFT code relaxes the crystal and each strained cell's atoms, and gives the stresses. Our own scripts combine them and fit the constants."}, "caution": "Some of these results are doubtful; see the notes after them.", "structure": {"cell": {"a": 2.866}, "sites": [["Ni", "1a", 0, 0, 0], ["Al", "1b", 0.5, 0.5, 0.5]], "relaxed_in": "PBE0", "starting_structure": "a measured one from the Crystallography Open Database"}, "values": {"bulk_modulus_in_GPa": 172, "shear_modulus_in_GPa": 89, "Young's_modulus_in_GPa": 229}, "notes_on_the_results": {"notes": ["The DFT code strained the relaxed crystal in PBE0. Its stresses are corrected for a coarse k-mesh by runs of r²SCAN. r²SCAN has next to no gap there, so that correction is rough. With unscreened exchange a metal's shear constants may be further off.", "Elastic constants in GPa (atoms relaxed under strains of about 2%): C₁₁ = 249, C₁₂ = 134, C₄₄ = 120.", "A polycrystal, by Hill's mean: bulk modulus 172 GPa, shear modulus 89.5 GPa, Young's modulus 229 GPa, Poisson's ratio 0.28.", "With 2,916 k-points on the coarse mesh in place of 2,048, the bulk and shear moduli are 172 and 77.5 GPa, and single strains' stiffnesses move by up to 30%.", "Held at the hybrid's lattice and not its own, and with its atoms relaxed, r²SCAN gives a bulk modulus of 176 GPa and a shear modulus of 83.7 GPa."], "on_the_method": {"caveats": ["With 2,916 k-points on the coarse mesh in place of 2,048, the bulk and shear moduli are 172 and 77.5 GPa, and single strains' stiffnesses move by up to 30%."]}}, "run_times": {"this_calculation": ["r²SCAN relaxation in a fixed cell for the elastic constants (2 atoms, 28×28×28 k-mesh, 1 step): 10 s on 4 vCPUs (AMD EPYC).", "r²SCAN relaxation in a fixed cell for the elastic constants, 2 runs (2 atoms, 28×28×28 k-mesh, 1 step): 9 to 12 s each on 16 vCPUs (AMD EPYC).", "PBE0 relaxation in a fixed cell for the elastic constants, 2 runs (2 atoms, 2,048 k-points, 1 step): 54 s to 2.9 min each on 16 vCPUs.", "r²SCAN single point for the elastic constants, 6 runs (2 atoms): from 2 s (2,048 k-points) to 17 s (28×28×28 k-mesh) on 4 vCPUs, summing to 50 s.", "PBE0 single point for the elastic constants, 2 runs (2 atoms, 2,916 k-points): 1.8 to 1.9 min each on 16 vCPUs (Intel Xeon).", "Together these used 2.2 vCPU-hours."]}}